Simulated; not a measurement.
{"formula": "LiNbO3", "space_group": "R3c", "property": "relaxed structure and ground state", "method": {"name": "r²SCAN", "program": "VASP 6.6.1", "in_general": "The crystal is relaxed with density functional theory in VASP, a plane-wave PAW code, using r²SCAN, a meta-GGA functional, with spin. DFT starts from a learned potential's guess (PET-MAD or PET-OMat) where that lies near the starting structure, and from the starting structure too where the guess goes far. A few collinear magnetic orders are tried wherever a moment survives, and the relaxation keeps the starting symmetry unless such an order lowers it. All this is at 0 K, for perfectly ordered crystals, without zero-point energy, spin–orbit coupling, a Hubbard U or long-range dispersion forces. VASP gives the energies, forces and stresses, and our own optimiser moves the atoms and the cell, with the stress corrected for the finite cutoff."}, "structure": {"cell": {"a": 5.136, "c": 13.885}, "sites": [["Li", "6a", 0, 0, 0], ["Nb", "6a", 0, 0, 0.218], ["O", "18b", 0.0446, 0.3435, 0.2812]], "relaxed_in": "r²SCAN", "starting_structure": "a measured one from the Crystallography Open Database", "before_relaxation": {"space_group": "R3c", "cell": {"a": 5.151, "c": 13.865}, "sites": [["Li", "6a", 0, 0, 0], ["Nb", "6a", 0, 0, 0.2171], ["O", "18b", 0.0478, 0.3428, 0.2812]]}}, "values": {"volume_Å3_per_atom": 10.58, "density_g_per_cm3": 4.64, "formation_energy_eV_per_atom": -2.807, "cohesive_energy_eV_per_atom": 6.09, "band_gap_eV": 3.99, "least_direct_gap_eV": 4.05, "magnetic_order": "none"}, "measured": ["Measured at 300 K: a = 5.151 Å and c = 13.865 Å (Boysen and Altorfer, Acta Crystallographica B, 1994; COD 2101175). The relaxed volume is 0.4% smaller. In the measured cell, the relaxed fractional coordinates put every atom within 0.02 Å of its measured place."], "notes_on_the_results": {"notes": ["Relaxed LiNbO₃: space group R3c, 10 atoms in the primitive cell, 10.58 Å³ per atom, 4.64 g/cm³", "Neighbours: Li has 6 O (3 at 2.05 and 3 at 2.24 Å) [LiO₆ octahedron, angles 75 to 108°]. Nb has 6 O (3 at 1.88 and 3 at 2.13 Å) [NbO₆ octahedron, uneven bonds, angles 80 to 100°]. O has 2 Nb at 1.88 and 2.13 Å and 2 Li at 2.05 and 2.24 Å. The shortest Li–Nb distance is 3.03 Å, Li–Li 3.76 Å and Nb–Nb 3.76 Å.", "Formation energy: −2.807 eV per atom, from bcc Li (space group Im-3m), bcc Nb (space group Im-3m) and O₂ molecules.", "Magnetism: no moments survive from a start with parallel spins.", "Band gap (r²SCAN): 3.99 eV, indirect, from a point near k = (0, 0, 0.43) to a point near k = (0.23, 0.38, 1). The least direct gap is 4.05 eV, at Γ. Here k is in the reciprocal axes of the conventional cell."]}, "run_times": {"this_calculation": ["VASP, r²SCAN single point, 2 runs (10 atoms): 88 s (4×4×4 k-mesh, spin-polarised, light settings) and 1.8 min (6×6×6 k-mesh) on 4 vCPUs (AMD EPYC).", "The learned potential PET-OMat, finite-difference Hessian to precondition DFT's relaxation (10 atoms): 12 s on 4 vCPUs (Intel Xeon).", "VASP, r²SCAN relaxation (10 atoms, 4×4×4 k-mesh, 2 steps): 2.3 min on 4 vCPUs (AMD EPYC).", "VASP, r²SCAN single point with band energies (10 atoms, 108 k-points, bands at 96 k-points): 3.8 min on 4 vCPUs (AMD EPYC).", "Together these used 38 vCPU-minutes."]}}